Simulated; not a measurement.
{"formula": "Mg2PaN3", "space_group": "Immm", "property": "electric field gradients and quadrupole couplings", "method": {"name": "r²SCAN", "program": "dft", "known_error": "In our tests on 74 crystals, 83 quadrupole couplings of various elements lay typically 10% from the measured ones, and within 25% four times in five, though small ones can be far off."}, "notes": ["The gradients are for atoms at rest. Vzz is the tensor's principal value of largest size. A coupling is the size of eQVzz/h, for the isotope's tabulated quadrupole moment Q (Stone, IAEA, INDC(NDS)-0833, 2021). A site's number counts its element's sites in the structure's order. The gradients are calculated with harder PAW data than usual, which can change the gradients at elements other than Pa by about a tenth.", "Spin–orbit coupling is left out, which can move the gradients at and beside Pa. In our tests it moved some heavy elements' by next to nothing, and Bi's in Bi₂Se₃ by over half.", "The remaining notes are on the crystal's structure and ground state.", "Few compounds of Pa have been made, so a missing competing phase is likelier than usual.", "The gap in r²SCAN is typically 20 to 30% too narrow, by our tests.", "With spin–orbit coupling a gap in r²SCAN is usually too narrow, so it needn't be nearer the real one than the gap without."], "caution": "Some of these results are doubtful; see the notes after them.", "values": {"sites": {"Mg": {"Vzz_1e21_V_per_m2": -1.0, "asymmetry": 0.04, "isotope": "25Mg", "quadrupole_coupling_size_MHz": 4.79, "highest_NQR_line_MHz": 1.44}, "Pa": {"Vzz_1e21_V_per_m2": 22.3, "asymmetry": 0.84, "Vzz_axis": "along c"}, "N1": {"Vzz_1e21_V_per_m2": -3.47, "asymmetry": 0.01, "isotope": "14N", "quadrupole_coupling_size_MHz": 1.72, "highest_NQR_line_MHz": 1.29}, "N2": {"Vzz_1e21_V_per_m2": 1.36, "asymmetry": 0.78, "isotope": "14N", "quadrupole_coupling_size_MHz": 0.671, "highest_NQR_line_MHz": 0.634}}}, "structure": {"cell": {"a": 3.411, "b": 4.512, "c": 9.736}, "sites": [["Mg", "4i", 0, 0, 0.3283], ["Pa", "2a", 0, 0, 0], ["N", "2d", 0.5, 0, 0.5], ["N", "4j", 0.5, 0, 0.1602]], "relaxed_in": "r²SCAN", "starting_structure": "a guess, made by putting other elements into another crystal's structure, and relaxing or resizing it with learned potentials"}, "ground_state": {"method": "r²SCAN", "program": "dft", "energy_above_hull_meV_per_atom": 0, "magnetic_order": "none"}, "notes_on_the_results": {"notes": ["Where the asymmetry is near 1, Vzz's sign and axis say little."]}, "run_times": {"this_property": ["r²SCAN single point with electric field gradients (6 atoms, 480 k-points, 800 eV cutoff): 36 s on 4 vCPUs (Intel Xeon)."]}}